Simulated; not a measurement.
{"property": "capture of carriers at a defect's level", "host": "β-Ga₂O₃", "formula": "Ga2O3", "space_group": "C2/m", "defect": "S on a site of O next to an interstitial Ga", "symbol": "S_O–Ga_i", "level": "(+3/+2)", "lies_on": "site 1 of O's 3 kinds (3 Ga at a mean 1.91 Å in the crystal)", "method": "Every value is calculated by DFT, and not measured, in our plane-wave PAW DFT code. Each is under its method's name: the screened hybrid HSE06; DD-r²SCAN, which is r²SCAN with a share of 1/ε∞ = 0.265 of unscreened exact exchange; the middle-range hybrid HISS; or plain r²SCAN, whose gap is too narrow. The cell has 170 sites, on r²SCAN's lattice, with one mean-value k-point and smooth cutoffs centred on 510 eV (HSE06 and HISS) and 540 eV (DD-r²SCAN and r²SCAN). Each charge's start came from a search of many sites, shapes and spins in r²SCAN and HSE06, on an earlier build. HSE06 relaxed those starts. To find two states that a downhill path joins, one charge's structure is then given the other charge and relaxed. Each method relaxed both states at those spins, and followed each along the line through the minima, with closed shells kept unpolarised. Lower electronic states were searched for at both minima's structures, and not at the other points. The points take a looser SCF tolerance than the default, which moved a test's energy by under 0.2 meV. Where the carrier leaves its orbital on the defect, the difference of the two curves is extended as a straight line. Levels have Kumagai and Oba's correction (Phys. Rev. B 89, 195205), and count from that method's own band edges. The ions beyond the cell are added, as a second vibration that a point charge displaces, to the relaxation energies, Huang–Rhys factors, light, barriers and cross-sections. Cross-sections follow Alkauskas, Yan and Van de Walle (Phys. Rev. B 90, 075202), on each method's anharmonic curves. All take HSE06's electron–phonon coupling with the bands within 26 meV of the edge, uncorrected for the cell's charge, and a point charge's Sommerfeld factor at HSE06's harmonic mean mass. That analysis is by our own code. There is no spin–orbit coupling, dispersion term, vibrational entropy or narrowing of the gap by vibrations.", "lab_check": {"result": "This kind missed most of the marks that were set before it was compared with measurements. Only its levels passed. The figures are HSE06's, mostly for Si, Ge and GaN, and no gate oxide or silicon nitride was checked.", "levels": "Passed in HSE06 and DD-r²SCAN, and missed in the other two. 55 of 57 were found, and missed by 0.13 eV on average (10% of the gap), and by up to 0.67. DD-r²SCAN's missed by 0.13, HISS's by 0.18 and r²SCAN's by 0.28. Differences within a host missed by 0.14 eV, which is 90% of their mean size, though those over 0.2 eV had the right sign in 93% of pairs. The only three in oxides (Ga₂O₃ and ZnO) were all about 0.4 eV too shallow (34 to 71% of their depth). HSE06's gaps of GaN and AlN are 8% too narrow, and the other hybrids' 5 to 16% too wide. Oxides' gaps may be further off.", "relaxation_energies": "Missed. 20 were too large by 0.17 eV on average (53% of the measured mean), as an offset and not a factor, and the other hybrids' were larger still. In GaN about 0.07 eV of that comes from how the measured ones are defined. Changes within a host were good to 28%, and those over 0.1 eV had the right sign in 96% of pairs. Ten phonon energies were 37% too low, largely as they leave out the ions beyond the cell.", "light": "Missed. All 16 energies were too low, by 0.45 eV on average (17%; DD-r²SCAN's missed by 12% and HISS's by 11%) and by up to 1.3 in ZnO, though changes over 0.2 eV within a host all had the right sign. Ten widths in GaN were within 11% on average, but their order was unreliable.", "cross_sections": "Missed badly. 30 of 44 got a value. The 16 that release under three times their relaxation energy were off by a median factor of 10, and by up to 10⁵. The other 14 were off by a median factor of about 6,000, and by up to 10¹⁰ or more, nearly all too low, as were all 7 at attractive centres.", "barriers": "Missed. The cross-sections' own had a value for only 11, which missed by 0.02 eV on average, or as much as their size. Of the 16 classical barriers on the curves, 8 were under 0.1 eV, and the rest were 0.12 to 2.3 eV. So a high barrier or a small cross-section here doesn't show that the real capture is slow."}, "known_error": "A random sample, of 69 levels of 25 defects, was repeated in HSE06 in a cell about twice as large, at one k-point. In gaps over 2 eV the levels moved by 0.3% of the gap on average, the relaxation energies by 1.5% of their mean and the barriers by 5% of theirs. In narrower gaps those were 1.3%, 7% and 27%, the last mostly in a few cases. Cross-sections typically moved under twofold, but at worst by over 10⁵ (in Ge). By the later, fuller set of those repeats, about one in nine distances between the minima, and one in seven Huang–Rhys factors, moved by 10% or more. Searching 26 crossings in all coordinates changed their barriers by about 20% of their mean, and lowered 5 by over 0.1 eV. In a small cell, VASP's HSE06 repeated 172 sums of the two relaxation energies to 0.3% of their mean in the wider gaps, and to 0.5% in the narrower. In one more it ended in another electronic state, and was 55% higher. A barrier that rests on an extended curve is rough. Searching 61 defects again, with three times the random moves, found a lower state at 7 of their 183 stable charges (4%).", "definitions": "Q is the mass-weighted distance along the straight line from the higher charge's minimum (x = 0) to the lower's (x = 1). A charge's relaxation energy is its energy at the other's structure above its own minimum. Its phonon energy is from the cell's curvature along Q about that minimum, and its Huang–Rhys factor counts the phonons in its relaxation. A barrier on the curves is the least classical energy at which the two states meet, with the carrier at its band's edge. Tunnelling or a crossing off the line can make a real activation energy far lower, and a repulsive centre's field adds to it. Marcus's is (released − λ)²/4λ, for the mean relaxation energy λ, where the two are within twofold. A capture is inverted if it releases more than the final charge's relaxation energy. Light's energies are vertical ones, between the level and that band's edge. They're given where they lie in the gap and both charges keep the carrier on the defect, and don't show that it glows. A width is at half height, for a Gaussian. It takes one vibration along the line for all those in the cell, and so is narrower than they would give wherever soft and stiff ones both take part. A cross-section is for direct capture by many phonons alone, into one final structure, and is the coefficient over √(3kT/m), with the density-of-states mass. It leaves out capture through excited or hydrogen-like states, other vibrations, Auger capture and light, so a real one can be far larger. The carrier is taken to be in its band, though many oxides trap holes by themselves. A host's atom between the sites, with an empty site beside it, has sometimes just swung aside by about 1 Å, with its bonds whole. A small v is a vacancy.", "notes_with_values_in_HSE06_unless_they_name_another_method": ["In this host HSE06 traps a hole with no defect, about 0.24 eV from its band's edge. So a defect binds one only by as much as its level is deeper than that.", "Some of these results are doubtful; see the notes after them."], "band_gap_eV": {"HSE06": 4.21, "DD-r²SCAN": 5.54, "HISS": 5.39, "r²SCAN": 3.02}, "level_above_valence_band_eV": {"HSE06": 3.29, "DD-r²SCAN": 3.97, "HISS": 4.01, "r²SCAN": 2.34}, "distance_between_the_minima_u½Å": {"HSE06": 3.08, "DD-r²SCAN": 3.02, "HISS": 3.01, "r²SCAN": 3.03}, "longest_move_of_an_atom_Å": {"HSE06": 0.22, "DD-r²SCAN": 0.22, "HISS": 0.22, "r²SCAN": 0.21}, "part_of_each_relaxation_energy_from_ions_beyond_the_cell_eV": 0.3, "states": [{"charge": 3, "net_spin_μB": 0, "structure_in_HSE06": "One Ga lies between the sites, with 4 O at 1.77 to 1.92 Å. One Ga lies between the sites, with 3 O at 1.81 to 1.87 Å and 1 S at 2.17 Å. One S lies on a 3-fold site of O, with 4 Ga at 2.17 to 2.30 Å. A 6-fold site of Ga is empty, 1.38 Å from the Ga, 1.37 Å from the Ga and 3.54 Å from the S.", "relaxation_energy_eV": {"HSE06": 1.51, "DD-r²SCAN": 1.64, "HISS": 1.71, "r²SCAN": 1.36}, "phonon_energy_meV": {"HSE06": 32, "DD-r²SCAN": 34, "HISS": 35, "r²SCAN": 31}, "Huang_Rhys_factor": {"HSE06": 41.0, "DD-r²SCAN": 43.0, "HISS": 44.0, "r²SCAN": 38.0}}, {"charge": 2, "net_spin_μB": 1, "structure_in_HSE06": "One Ga lies between the sites, with 4 O at 1.82 to 2.00 Å and 1 Ga at 2.40 Å. One Ga lies between the sites, with 3 O at 1.87 to 1.94 Å, 1 S at 2.26 Å and 1 Ga at 2.40 Å. One S lies on a 3-fold site of O, with 4 Ga at 2.26 to 2.31 Å and 1 O at 2.85 Å.", "relaxation_is_a_rough_one_from_an_extended_curve_in": "HSE06, DD-r²SCAN, HISS and r²SCAN", "relaxation_energy_eV": {"HSE06": 1.34, "DD-r²SCAN": 1.65, "HISS": 1.75, "r²SCAN": 1.33}, "phonon_energy_meV": {"HSE06": 36, "DD-r²SCAN": 39, "HISS": 41, "r²SCAN": 33}, "Huang_Rhys_factor": {"HSE06": 33.0, "DD-r²SCAN": 38.0, "HISS": 39.0, "r²SCAN": 35.0}}], "electron_capture": {"reaction": "S_O–Ga_i(+3) + e⁻ → S_O–Ga_i(+2)", "centre": "attractive", "energy_released_eV": {"HSE06": 0.92, "DD-r²SCAN": 1.57, "HISS": 1.38, "r²SCAN": 0.68}, "barrier_rests_on_an_extended_curve_in": "HSE06, DD-r²SCAN, HISS and r²SCAN", "barrier_on_the_curves_eV": {"HSE06": 0.04, "DD-r²SCAN": 0.0, "HISS": 0.02, "r²SCAN": 0.08}, "Marcus's_barrier_eV": {"HSE06": 0.05, "DD-r²SCAN": 0.0, "HISS": 0.02, "r²SCAN": 0.08}, "absorbed_light_that_frees_the_carrier_eV": {"HSE06": 2.43, "DD-r²SCAN": 3.2, "HISS": 3.08, "r²SCAN": 2.04}, "doubts_on_the_cross_section": "A value over 1.6e-13 cm² passes what s-wave scattering allows at 300 K, so it only shows that the capture is very fast.", "direct_multiphonon_cross_section_at_300_K_cm²": {"HSE06": 4.3e-12, "DD-r²SCAN": 1.3e-11, "HISS": 6e-12, "r²SCAN": 7.4e-13}, "its_range_among_the_hybrids_in_decades": 0.5, "in_HSE06": {"coupling_eV_per_u½Å": 0.27, "coupling_taken_at": "S_O–Ga_i(+2)", "Sommerfeld_factor_at_300_K": 23.0, "coefficient_at_300_K_cm³_per_s": 9.6e-05, "cross_section_cm²": {"150 K": 6.8e-12, "450 K": 3.2e-12}, "its_activation_energy_near_300_K_eV": -0.02}}, "hole_capture": {"reaction": "S_O–Ga_i(+2) + h⁺ → S_O–Ga_i(+3)", "centre": "repulsive", "energy_released_eV": {"HSE06": 3.29, "DD-r²SCAN": 3.97, "HISS": 4.01, "r²SCAN": 2.34}, "Marcus's_barrier_eV": {"HSE06": 0.61, "DD-r²SCAN": 0.83, "HISS": 0.75, "r²SCAN": 0.18}, "emitted_light_eV": {"HSE06": 1.78, "DD-r²SCAN": 2.34, "HISS": 2.31, "r²SCAN": 0.98}, "its_width_at_0_K_eV": {"HSE06": 0.58, "DD-r²SCAN": 0.61, "HISS": 0.63, "r²SCAN": 0.56}, "doubts_on_the_cross_section": "A point charge overstates the repulsion of so heavy or weakly screened a carrier.", "direct_multiphonon_cross_section_at_300_K_cm²": {"HSE06": "under 1e-24", "DD-r²SCAN": "under 1e-24", "HISS": "under 1e-24", "r²SCAN": "under 1e-24"}, "in_HSE06": {"coupling_eV_per_u½Å": 0.005, "coupling_taken_at": "S_O–Ga_i(+2)", "Sommerfeld_factor_at_300_K": 2.8e-09}}, "agreement_between_methods": {"the_level_lies": {"in the gap's upper half": "HSE06, DD-r²SCAN, HISS and r²SCAN"}, "the_lower_barrier_on_the_curves_is": {"the electron's": "HSE06, DD-r²SCAN, HISS and r²SCAN"}, "the_electron's_capture_is": {"not inverted": "HSE06, DD-r²SCAN, HISS and r²SCAN"}, "the_hole's_capture_is": {"inverted": "HSE06, DD-r²SCAN, HISS and r²SCAN"}, "range_of_λ_among_the_hybrids_as_percent_of_its_mean": 19}, "atoms_in_HSE06": {"orbital_that_takes_the_carrier": "By Löwdin's projections at x = 0.5 and one k-point, which can make like atoms differ, it has 20% on Ga1 (mostly p), 16% on Ga2 (mostly p), 6% on O3 (mostly p), 6% on O2 (mostly p), 5% on O5 (mostly p) and 5% on O4 (mostly p), and 10% on the half of the atoms that is furthest from the defect.", "bonds_and_near_distances_that_change_most_Å_from_+3_to_+2": ["Ga1–Ga2 2.752 → 2.397", "Ga2–S1 2.169 → 2.265", "Ga1–O7 1.923 → 2.003", "Ga1–O4 1.833 → 1.901", "Ga1–O5 1.835 → 1.902", "O6–Ga2 1.870 → 1.936"], "columns": "atom | place at x = 0, in Å from the defect's middle | move to x = 1, in Å | moments at x = 0 and 1, in μB | Bader charges likewise", "nearest_atoms": ["Ga1 | -1.73 -0.01 1.46 | 0.12 0.00 -0.07 | 0.00 0.24 | 1.91 1.63", "S1 | 2.09 0.01 -1.65 | -0.16 0.00 -0.01 | 0.00 0.00 | -1.03 -1.04", "Ga2 | 0.35 0.00 -0.34 | -0.18 0.00 0.12 | 0.00 0.22 | 1.79 1.56", "O1 | -2.80 0.00 0.05 | -0.08 0.00 0.04 | 0.00 0.06 | -1.31 -1.33", "O2 | -0.47 1.57 -0.71 | 0.11 0.13 -0.07 | 0.00 0.08 | -1.32 -1.32", "O3 | -0.47 -1.57 -0.69 | 0.12 -0.14 -0.07 | 0.00 0.08 | -1.32 -1.32", "O4 | -0.95 -1.56 2.05 | 0.01 -0.08 0.04 | 0.00 0.07 | -1.32 -1.33", "O5 | -0.95 1.55 2.03 | 0.01 0.08 0.05 | 0.00 0.07 | -1.32 -1.33", "O6 | 1.28 0.00 1.28 | 0.07 0.00 0.04 | 0.00 0.06 | -1.33 -1.34", "O7 | -3.02 0.00 2.89 | 0.03 0.00 -0.05 | 0.00 0.00 | -1.35 -1.35", "Ga3 | 2.46 1.69 -3.16 | -0.01 -0.01 0.02 | 0.00 0.00 | 1.98 1.98", "Ga4 | 2.47 -1.69 -3.16 | -0.01 0.01 0.02 | 0.00 0.00 | 1.99 1.98", "Ga5 | 3.01 0.01 0.47 | -0.05 0.00 -0.11 | 0.00 0.01 | 1.90 1.88"]}, "curves_in_HSE06": {"columns": "x | Q in u½Å | the cell's energy in eV above its own minimum, of S_O–Ga_i(+3) | of S_O–Ga_i(+2). Brackets mark a point that the curve leaves out, as one charge's electrons are changing their state there or before it, and a dash one that wasn't obtained.", "points": ["-1.49 | -4.58 | 2.608 | (3.323)", "-1.10 | -3.38 | 1.404 | (2.130)", "-0.72 | -2.21 | 0.600 | (1.327)", "-0.34 | -1.06 | 0.138 | (0.845)", "0.00 | 0.00 | 0.000 | (0.625)", "0.25 | 0.77 | 0.073 | (0.493)", "0.50 | 1.54 | 0.296 | 0.286", "0.75 | 2.31 | 0.674 | 0.083", "1.00 | 3.08 | 1.211 | 0.000", "1.33 | 4.10 | 2.193 | 0.179", "1.60 | 4.93 | 3.218 | 0.619", "1.89 | 5.81 | 4.554 | 1.420", "2.17 | 6.69 | 6.191 | 2.626"]}, "host_crystal": {"primitive_cell_Å": ["0.0000 3.0398 0.0000", "-1.3888 0.0000 5.6410", "6.1283 -1.5199 0.0022"], "supercell_matrix": [[-2, -2, -1], [-4, 1, 0], [1, -1, -2]], "nearest_image_Å": 12.6, "means_over_directions_in_r²SCAN": {"optical_permittivity": 3.78, "static_permittivity": 11.0, "mean_longitudinal_optical_phonon_meV": 80}, "masses_of_one_band_and_valley_in_HSE06": {"electron": {"density_of_states": 0.27, "harmonic_mean": 0.27}, "hole": {"density_of_states": 3.7, "harmonic_mean": 3.6}}}, "notes_on_the_results": {"notes_with_values_in_HSE06_unless_they_name_another_method": ["This S_O–Ga_i(+3) lies 0.61 eV above the lowest that was found at that charge, and so is metastable. The level between the two charges' lowest states is at 3.90 eV from the valence band's edge.", "S_O–Ga_i(+2) is never the lowest charge (a negative U), by at least 0.27 eV: +3 and +1 are equal at 3.64 eV from the valence band's edge."]}, "run_times": ["HSE06 relaxation and search for lower electronic states in our DFT code, 4 runs (171 atoms): 22 to 33 s each on one H100.", "HSE06 in our DFT code: both charges' relaxations, the points of both curves, and the searches for lower electronic states (171 atoms): 182 s on one H100.", "HSE06 relaxation of the perfect supercell, and band edges in the primitive cell, in our DFT code (170 atoms): 19 s on one H200.", "HSE06 electron–phonon couplings with the band edges in our DFT code (171 atoms): 119 s on one H100.", "DD-r²SCAN in our DFT code: both charges' relaxations, the points of both curves, and the searches for lower electronic states (171 atoms): 236 s on one H100.", "DD-r²SCAN relaxation of the perfect supercell, and band edges in the primitive cell, in our DFT code (170 atoms): 17 s on one H200.", "HISS in our DFT code: both charges' relaxations, the points of both curves, and the searches for lower electronic states (171 atoms): 244 s on one H100.", "HISS relaxation of the perfect supercell, and band edges in the primitive cell, in our DFT code (170 atoms): 51 s on one H200.", "r²SCAN in our DFT code: both charges' relaxations, the points of both curves, and the searches for lower electronic states (171 atoms): 926 s on 32 vCPUs (Intel Xeon 6975P-C).", "r²SCAN relaxation of the perfect supercell, and band edges in the primitive cell, in our DFT code (170 atoms): 20 s on 32 vCPUs (AMD EPYC)."]}